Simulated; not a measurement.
{"formula": "BaNdGaO4", "space_group": "P2_12_12_1", "property": "point defect", "of": {"defect": "Si on Ga's site"}, "method": {"name": "r²SCAN supercell at one k-point, searched from several starting structures in PBEsol, corrected for its size, and set against HSE06's band edges", "program": "VASP 6.6.1, with our DFT code for the band edges and the permittivity, and pydefect 0.10.1 for the correction"}, "notes": ["Charges from +1 to −1 were calculated, in a supercell of 112 atoms whose images lie 12.2 Å apart. There, at one mean-value k-point, away from Γ, VASP relaxed twelve defect structures with PBEsol, and then, with r²SCAN, the best at each charge that the defect held. A relaxation stops, often at its first step in the second functional, once it is predicted to gain under 4 meV more in the first or 8 meV in the second, and that gain is counted. One that runs out of steps may have up to 50 meV left. The size correction (after Kumagai and Oba) uses a static permittivity of 17.2 to 19.2 by axis.", "Aligned by the mean electrostatic potential, HSE06's valence-band top lies 0.76 eV below r²SCAN's, and its conduction-band bottom 0.23 eV above r²SCAN's, whose gap is 4.49 eV with the supercell's settings. The 4f electrons of Nd are held in the core, so any band edge, level or trapping that they would bring is left out. Unless it is said below, a deep level stays put while those edges move, so its depth changes by that edge's shift.", "The remaining notes are on the crystal's structure and ground state.", "Nd is calculated as trivalent, with its 4f electrons held in the core, so their moment and levels are left out. Its PAW file is pslibrary's, regenerated with an added f projector that was set by agreement with VASP.", "The gap in r²SCAN is usually too narrow, but the 4f levels that are left out, above all Pr's and Tb's, can really lie inside a wide gap, and make the real one narrower still."], "caution": "Some of these results are doubtful; see the notes after them.", "structure": {"cell": {"a": 5.861, "b": 7.113, "c": 9.942}, "sites": [["Ba", "4a", 0.0058, 0.0797, 0.4211], ["Nd", "4a", 0.0136, 0.2476, 0.7996], ["Ga", "4a", 0.0134, 0.5347, 0.4172], ["O", "4a", 0.0009, 0.9017, 0.9227], ["O", "4a", 0.1648, 0.7504, 0.4707], ["O", "4a", 0.2436, 0.4469, 0.3036], ["O", "4a", 0.2445, 0.9859, 0.183]], "relaxed_in": "r²SCAN", "starting_structure": "a measured one from the Crystallography Open Database"}, "values": {"host_band_gap_eV": 5.47, "stable_charges": null, "transition_levels": [{"charges": "+1/0", "above_valence_band_eV": null, "below_conduction_band_eV": null}, {"charges": "0/-1", "above_valence_band_eV": null, "below_conduction_band_eV": null}], "formation_energy_with_fermi_level_at_valence_band_top_eV": {"+1": -2.87, "0": null, "-1": 6.35}, "formation_energy_with_fermi_level_in_mid_gap_eV": -0.14, "growth_for_these_energies": {"favours_the_defect": "most", "chemical_potentials_from_elements_at_0_K_eV": {"Si": -3.35, "Ga": -0.04}, "in_equilibrium_with": ["solid Ba₃Ga₄O₉ from the Materials Project", "solid Nd₃GaO₆ from the Materials Project", "solid BaGa₄ from the Materials Project", "solid Ba₂SiO₄ from the Materials Project"]}, "unpaired_electrons": {"+1": 0, "0": 1, "-1": 0}}, "ground_state": {"method": "r²SCAN", "program": "our DFT code", "energy_above_hull_meV_per_atom": 0, "magnetic_order_without_4f_moments": "none"}, "notes_on_the_results": {"notes": ["The charges' crossing (+1/−1) lies 4.61 eV above the valence-band top.", "At a charge of +1, it has 4 O at 1.65 Å, where Ga had 4 O at 1.85 Å. At a charge of −1, it has 5 O at 1.69 to 1.79 Å, where Ga had 4 O at 1.85 Å, and one O atom has moved 1.0 Å towards the defect's site. At a charge of 0 the defect has the localised electron. 35% of its orbital is on one Ga, with 34% in all on three O nearby. The Ga's 4 bonds to O, of 1.86 Å, lengthen by between 0.05 and 0.29 Å. The Ga moves 0.30 Å relative to those neighbours.", "The following capture's numbers are only for information, and aren't settled, since the energy of one of its two charges isn't. At a charge of 0 the defect can capture a hole from the valence-band top, which frees 4.48 eV. The atoms then move, by 4.8 amu^½ Å in mass-weighted distance, and give 1.88 eV to phonons, so the emission peaks at 2.60 eV. Of that relaxation, 0.29 eV is the correction for the cell's size, mostly for the ions' polarisation beyond it. The motion and its forces are only those within the cell. By the forces that set off that motion, the phonons' mean energy is 44 meV, and so the Huang–Rhys factor is 43. That makes the band 0.68 eV wide at half its height in the cold, and 0.82 eV at 300 K. The two states' parabolas cross 0.90 eV up, which is the classical barrier to capture without light. Any error in HSE06's gap passes into these energies.", "At a charge of 0 the electron is loosely trapped. In our tests such ones came out up to 1.1 eV deeper than in HSE06, so that charge's energy and levels aren't settled.", "These numbers aren't settled, and are only for information. The charges that came out stable are +1, 0 and −1. With the Fermi level at the valence-band top, the formation energy came out at 1.61 eV at a charge of 0. A localised carrier's energy is from an orbital of the distorted cell without it, and moves with its band edge from r²SCAN to HSE06. Counted from the valence-band top, the runs put the level (+1/0) at 4.48 eV and the level (0/−1) at 4.74 eV.", "O₂ is taken as no richer than at 1000 K and 1 bar, and all else is at 0 K. With the Fermi level less than 2.87 eV above the valence-band top its energy is below zero, so it would form until it had pushed the Fermi level back.", "Only the nearest neighbours are listed, so longer bonds may be left out. HSE06 often makes so wide a gap too narrow, by a few tenths of an eV or, in the widest, by over 2 eV, so levels may lie further from one edge or both than is given, and one just inside the true gap may be missed. The edges' error also passes into the formation energies of charged states, and of those with a shallow or localised carrier."], "on_the_method": {"known_error": "Twenty donors' levels were 0.15 eV from measured ones on average, but the seven deeper than 0.1 eV were 0.4 off and the worst 1.4; formation energies were 0.5 eV off for Schottky and Frenkel pairs, nearly all in halides, and a like calculation of neutral oxygen vacancies was 0.8 eV off."}}, "run_times": {"this_property": ["Our DFT code, r²SCAN single point (28 atoms, 24 k-points): 18 s on 4 vCPUs (AMD EPYC).", "Our DFT code, HSE06 single point with band energies (28 atoms, 18 k-points, bands at 2 k-points): 4.8 min on 16 vCPUs (Intel Xeon).", "Our DFT code, r²SCAN single point with band energies (28 atoms, 60 k-points, bands at 4 k-points): 39 s on 4 vCPUs (AMD EPYC).", "Our DFT code, r²SCAN DFPT Γ-point phonons, permittivity and Born charges with their ground state (28 atoms, 24 k-points, 96-point k-mesh for the field's response in a reduced basis): 17 min on 16 vCPUs (AMD EPYC).", "pydefect, finite-size charge corrections, 18 runs: 2 to 4 s each on 4 vCPUs (AMD EPYC), summing to 55 s.", "Its runs, timed or not, include those on the perfect crystal, and any on an element, but not those behind its hull of competing phases."]}}